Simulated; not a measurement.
{"property": "capture of carriers at a defect's level", "host": "α-Al₂O₃", "formula": "Al2O3", "space_group": "R-3c", "defect": "Si on a site of Al next to a vacancy of Al", "symbol": "Si_Al–v_Al", "level": "(0/-1)", "method": "Every value is calculated by DFT, and not measured, in our plane-wave PAW DFT code. Each is under its method's name: the screened hybrid HSE06; DD-r²SCAN, which is r²SCAN with a share of 1/ε∞ = 0.322 of unscreened exact exchange; the middle-range hybrid HISS; or plain r²SCAN, whose gap is too narrow. The cell has 190 sites, on r²SCAN's lattice, with one mean-value k-point and smooth cutoffs centred on 510 eV (HSE06 and HISS) and 540 eV (DD-r²SCAN and r²SCAN). Each charge's start came from a search of many sites, shapes and spins in r²SCAN and HSE06, on an earlier build. HSE06 relaxed those starts. To find two states that a downhill path joins, one charge's structure is then given the other charge and relaxed. Each method relaxed both states at those spins, and followed each along the line through the minima, with closed shells kept unpolarised. Lower electronic states were searched for at both minima's structures, and not at the other points. The points take a looser SCF tolerance than the default, which moved a test's energy by under 0.2 meV. Where the carrier leaves its orbital on the defect, the difference of the two curves is extended as a straight line. Levels have Kumagai and Oba's correction (Phys. Rev. B 89, 195205), and count from that method's own band edges. The ions beyond the cell are added, as a second vibration that a point charge displaces, to the relaxation energies, Huang–Rhys factors, light, barriers and cross-sections. Cross-sections follow Alkauskas, Yan and Van de Walle (Phys. Rev. B 90, 075202), on each method's anharmonic curves. All take HSE06's electron–phonon coupling with the bands within 26 meV of the edge, uncorrected for the cell's charge, and a point charge's Sommerfeld factor at HSE06's harmonic mean mass. That analysis is by our own code. There is no spin–orbit coupling, dispersion term, vibrational entropy or narrowing of the gap by vibrations.", "lab_check": {"result": "This kind missed most of the marks that were set before it was compared with measurements. Only its levels passed. The figures are HSE06's, mostly for Si, Ge and GaN, and no gate oxide or silicon nitride was checked.", "levels": "Passed in HSE06 and DD-r²SCAN, and missed in the other two. 55 of 57 were found, and missed by 0.13 eV on average (10% of the gap), and by up to 0.67. DD-r²SCAN's missed by 0.13, HISS's by 0.18 and r²SCAN's by 0.28. Differences within a host missed by 0.14 eV, which is 90% of their mean size, though those over 0.2 eV had the right sign in 93% of pairs. The only three in oxides (Ga₂O₃ and ZnO) were all about 0.4 eV too shallow (34 to 71% of their depth). HSE06's gaps of GaN and AlN are 8% too narrow, and the other hybrids' 5 to 16% too wide. Oxides' gaps may be further off.", "relaxation_energies": "Missed. 20 were too large by 0.17 eV on average (53% of the measured mean), as an offset and not a factor, and the other hybrids' were larger still. In GaN about 0.07 eV of that comes from how the measured ones are defined. Changes within a host were good to 28%, and those over 0.1 eV had the right sign in 96% of pairs. Ten phonon energies were 37% too low, largely as they leave out the ions beyond the cell.", "light": "Missed. All 16 energies were too low, by 0.45 eV on average (17%; DD-r²SCAN's missed by 12% and HISS's by 11%) and by up to 1.3 in ZnO, though changes over 0.2 eV within a host all had the right sign. Ten widths in GaN were within 11% on average, but their order was unreliable.", "cross_sections": "Missed badly. 30 of 44 got a value. The 16 that release under three times their relaxation energy were off by a median factor of 10, and by up to 10⁵. The other 14 were off by a median factor of about 6,000, and by up to 10¹⁰ or more, nearly all too low, as were all 7 at attractive centres.", "barriers": "Missed. The cross-sections' own had a value for only 11, which missed by 0.02 eV on average, or as much as their size. Of the 16 classical barriers on the curves, 8 were under 0.1 eV, and the rest were 0.12 to 2.3 eV. So a high barrier or a small cross-section here doesn't show that the real capture is slow."}, "known_error": "A random sample, of 69 levels of 25 defects, was repeated in HSE06 in a cell about twice as large, at one k-point. In gaps over 2 eV the levels moved by 0.3% of the gap on average, the relaxation energies by 1.5% of their mean and the barriers by 5% of theirs. In narrower gaps those were 1.3%, 7% and 27%, the last mostly in a few cases. Cross-sections typically moved under twofold, but at worst by over 10⁵ (in Ge). By the later, fuller set of those repeats, about one in nine distances between the minima, and one in seven Huang–Rhys factors, moved by 10% or more. Searching 26 crossings in all coordinates changed their barriers by about 20% of their mean, and lowered 5 by over 0.1 eV. In a small cell, VASP's HSE06 repeated 172 sums of the two relaxation energies to 0.3% of their mean in the wider gaps, and to 0.5% in the narrower. In one more it ended in another electronic state, and was 55% higher. A barrier that rests on an extended curve is rough. Searching 61 defects again, with three times the random moves, found a lower state at 7 of their 183 stable charges (4%).", "definitions": "Q is the mass-weighted distance along the straight line from the higher charge's minimum (x = 0) to the lower's (x = 1). A charge's relaxation energy is its energy at the other's structure above its own minimum. Its phonon energy is from the cell's curvature along Q about that minimum, and its Huang–Rhys factor counts the phonons in its relaxation. A barrier on the curves is the least classical energy at which the two states meet, with the carrier at its band's edge. Tunnelling or a crossing off the line can make a real activation energy far lower, and a repulsive centre's field adds to it. Marcus's is (released − λ)²/4λ, for the mean relaxation energy λ, where the two are within twofold. A capture is inverted if it releases more than the final charge's relaxation energy. Light's energies are vertical ones, between the level and that band's edge. They're given where they lie in the gap and both charges keep the carrier on the defect, and don't show that it glows. A width is at half height, for a Gaussian. It takes one vibration along the line for all those in the cell, and so is narrower than they would give wherever soft and stiff ones both take part. A cross-section is for direct capture by many phonons alone, into one final structure, and is the coefficient over √(3kT/m), with the density-of-states mass. It leaves out capture through excited or hydrogen-like states, other vibrations, Auger capture and light, so a real one can be far larger. The carrier is taken to be in its band, though many oxides trap holes by themselves. A host's atom between the sites, with an empty site beside it, has sometimes just swung aside by about 1 Å, with its bonds whole. A small v is a vacancy.", "notes_with_values_in_HSE06_unless_they_name_another_method": ["Some of these results are doubtful; see the notes after them."], "band_gap_eV": {"HSE06": 8.11, "DD-r²SCAN": 10.15, "HISS": 9.45, "r²SCAN": 7.15}, "level_above_valence_band_eV": {"HSE06": 1.27, "DD-r²SCAN": 2.35, "HISS": 1.8, "r²SCAN": 0.64}, "distance_between_the_minima_u½Å": {"HSE06": 1.59, "DD-r²SCAN": 1.69, "HISS": 1.69, "r²SCAN": 1.01}, "longest_move_of_an_atom_Å": {"HSE06": 0.17, "DD-r²SCAN": 0.2, "HISS": 0.2, "r²SCAN": 0.1}, "part_of_each_relaxation_energy_from_ions_beyond_the_cell_eV": 0.39, "states": [{"charge": 0, "net_spin_μB": 2, "structure_in_HSE06": "One Al lies between the sites, with 6 O at 1.91 to 1.93 Å. One Si lies on a 6-fold site of Al, with 6 O at 1.75 to 1.89 Å. A 6-fold site of Al is empty, 1.92 Å from the Al and 6.28 Å from the Si. A 6-fold site of Al is empty, 1.93 Å from the Al and 2.43 Å from the Si. The two empty sites are 3.85 Å apart. Those two atoms are 4.36 Å apart.", "relaxation_energy_eV": {"HSE06": 1.1, "DD-r²SCAN": 1.54, "HISS": 1.52, "r²SCAN": 0.61}, "phonon_energy_meV": {"HSE06": 56, "DD-r²SCAN": 60, "HISS": 60, "r²SCAN": 48}, "Huang_Rhys_factor": {"HSE06": 16.0, "DD-r²SCAN": 23.0, "HISS": 22.0, "r²SCAN": 8.1}}, {"charge": -1, "net_spin_μB": 1, "structure_in_HSE06": "One Al lies between the sites, with 6 O at 1.91 to 1.93 Å. One Si lies on a 6-fold site of Al, with 6 O at 1.75 to 1.88 Å. A 6-fold site of Al is empty, 1.92 Å from the Al and 6.28 Å from the Si. A 6-fold site of Al is empty, 1.93 Å from the Al and 2.44 Å from the Si. The two empty sites are 3.85 Å apart. Those two atoms are 4.37 Å apart.", "relaxation_energy_eV": {"HSE06": 1.25, "DD-r²SCAN": 1.71, "HISS": 1.72, "r²SCAN": 0.77}, "phonon_energy_meV": {"HSE06": 63, "DD-r²SCAN": 65, "HISS": 66, "r²SCAN": 55}, "Huang_Rhys_factor": {"HSE06": 17.0, "DD-r²SCAN": 24.0, "HISS": 24.0, "r²SCAN": 10.0}}], "electron_capture": {"reaction": "Si_Al–v_Al(0) + e⁻ → Si_Al–v_Al(-1)", "centre": "neutral", "energy_released_eV": {"HSE06": 6.85, "DD-r²SCAN": 7.8, "HISS": 7.65, "r²SCAN": 6.51}, "barrier_rests_on_an_extended_curve_in": "HSE06, DD-r²SCAN, HISS and r²SCAN", "barrier_on_the_curves_eV": {"HSE06": "over 2.5", "DD-r²SCAN": "over 2.5", "HISS": "over 2.5", "r²SCAN": "over 2.5"}, "Marcus's_barrier_eV": {"HSE06": "over 2.5", "DD-r²SCAN": "over 2.5", "HISS": "over 2.5", "r²SCAN": "over 2.5"}, "emitted_light_eV": {"HSE06": 5.6, "DD-r²SCAN": 6.09, "HISS": 5.93, "r²SCAN": 5.74}, "its_width_at_0_K_eV": {"HSE06": 0.6, "DD-r²SCAN": 0.8, "HISS": 0.8, "r²SCAN": 0.6}, "absorbed_light_that_frees_the_carrier_eV": {"HSE06": 7.95, "DD-r²SCAN": 9.33, "HISS": 9.17, "r²SCAN": 7.12}, "doubts_on_the_cross_section": "In HSE06 the capture releases over three times its relaxation energy, where one vibration gives far too little, and other routes usually take over.", "direct_multiphonon_cross_section_at_300_K_cm²": {"HSE06": "under 1e-24", "DD-r²SCAN": "under 1e-24", "HISS": "under 1e-24", "r²SCAN": "under 1e-24"}, "in_HSE06": {"coupling_eV_per_u½Å": 0.01, "coupling_taken_at": "Si_Al–v_Al(0)", "Sommerfeld_factor_at_300_K": 1.0}}, "hole_capture": {"reaction": "Si_Al–v_Al(-1) + h⁺ → Si_Al–v_Al(0)", "centre": "attractive", "energy_released_eV": {"HSE06": 1.27, "DD-r²SCAN": 2.35, "HISS": 1.8, "r²SCAN": 0.64}, "barrier_rests_on_an_extended_curve_in": "HSE06, DD-r²SCAN and HISS", "barrier_on_the_curves_eV": {"HSE06": 0.0, "DD-r²SCAN": 0.09, "HISS": 0.01, "r²SCAN": 0.0}, "Marcus's_barrier_eV": {"HSE06": 0.0, "DD-r²SCAN": 0.08, "HISS": 0.0, "r²SCAN": 0.0}, "emitted_light_eV": {"HSE06": 0.17, "DD-r²SCAN": 0.82, "HISS": 0.28}, "absorbed_light_that_frees_the_carrier_eV": {"HSE06": 2.52, "DD-r²SCAN": 4.06, "HISS": 3.52, "r²SCAN": 1.41}, "doubts_on_the_cross_section": "A value over 2.0e-14 cm² passes what s-wave scattering allows at 300 K, so it only shows that the capture is very fast.", "direct_multiphonon_cross_section_at_300_K_cm²": {"HSE06": 3e-13, "DD-r²SCAN": 5.2e-14, "HISS": 2.6e-13, "r²SCAN": 1.6e-13}, "its_range_among_the_hybrids_in_decades": 0.8, "in_HSE06": {"coupling_eV_per_u½Å": 0.054, "coupling_taken_at": "Si_Al–v_Al(0)", "Sommerfeld_factor_at_300_K": 15.0, "coefficient_at_300_K_cm³_per_s": 2.4e-06, "cross_section_cm²": {"150 K": 6.1e-13, "450 K": 1.9e-13}, "its_activation_energy_near_300_K_eV": -0.03}}, "agreement_between_methods": {"the_level_lies": {"in the gap's lower half": "HSE06, DD-r²SCAN, HISS and r²SCAN"}, "the_lower_barrier_on_the_curves_is": {"the hole's": "HSE06, DD-r²SCAN, HISS and r²SCAN"}, "the_electron's_capture_is": {"inverted": "HSE06, DD-r²SCAN, HISS and r²SCAN"}, "the_hole's_capture_is": {"inverted": "HSE06, DD-r²SCAN, HISS and r²SCAN"}, "range_of_λ_among_the_hybrids_as_percent_of_its_mean": 30}, "atoms_in_HSE06": {"orbital_that_takes_the_carrier": "By Löwdin's projections at x = 0.5 and one k-point, which can make like atoms differ, it has 59% on O15 (mostly p), 11% on O19 (mostly p), 6% on O13 (mostly p) and 6% on O14 (mostly p), and 2% on the half of the atoms that is furthest from the defect.", "bonds_and_near_distances_that_change_most_Å_from_0_to_-1": ["Al3–O17 1.942 → 2.105", "Al2–O15 2.005 → 1.844", "Al3–O15 1.897 → 1.771", "Al4–O15 1.872 → 1.772", "Al2–O16 1.856 → 1.954", "Al4–O20 1.868 → 1.954", "O6–O15 4.039 → 3.959", "O14–O13 2.633 → 2.698", "O8–O13 3.921 → 3.982"], "shortest_distances_between_a_vacancy's_neighbours_Å": ["O–O 2.54 → 2.54 (2.53 in the perfect crystal)", "O–O 2.54 → 2.54 (2.53 in the perfect crystal)", "O–O 2.54 → 2.54 (2.53 in the perfect crystal)", "O–O 2.63 → 2.64 (2.53 in the perfect crystal)", "O–O 2.63 → 2.70 (2.53 in the perfect crystal)", "O–O 2.72 → 2.67 (2.53 in the perfect crystal)"], "columns": "atom | place at x = 0, in Å from the defect's middle | move to x = 1, in Å | moments at x = 0 and 1, in μB | Bader charges likewise", "about_those_places": "The cell is periodic, and some of these atoms lie nearer to each other, or to the defect's middle, by their images in the next cell than by these places."}, "curves_in_HSE06": {"columns": "x | Q in u½Å | the cell's energy in eV above its own minimum, of Si_Al–v_Al(0) | of Si_Al–v_Al(-1). Brackets mark a point that the curve leaves out, as one charge's electrons are changing their state there or before it, and a dash one that wasn't obtained.", "points": ["-1.59 | -2.52 | 2.611 | –", "-1.18 | -1.87 | 1.406 | –", "-0.78 | -1.24 | 0.606 | (2.039)", "-0.39 | -0.62 | 0.148 | 1.351", "0.00 | 0.00 | 0.000 | 0.855", "0.25 | 0.40 | 0.059 | 0.556", "0.50 | 0.79 | 0.226 | 0.275", "0.75 | 1.19 | 0.466 | 0.072", "1.00 | 1.59 | (0.708) | 0.000", "1.35 | 2.14 | (0.988) | 0.151", "1.69 | 2.69 | – | 0.612", "2.04 | 3.23 | – | 1.413", "2.39 | 3.79 | – | 2.616"]}, "host_crystal": {"primitive_cell_Å": ["-4.7596 0.0000 0.0000", "2.3798 -4.1219 0.0000", "-2.3798 1.3740 4.3321"], "supercell_matrix": [[-2, -3, -1], [0, 2, -1], [3, 0, -1]], "nearest_image_Å": 12.7, "means_over_directions_in_r²SCAN": {"optical_permittivity": 3.1, "static_permittivity": 10.1, "mean_longitudinal_optical_phonon_meV": 108}, "masses_of_one_band_and_valley_in_HSE06": {"electron": {"density_of_states": 0.38, "harmonic_mean": 0.38}, "hole": {"density_of_states": 2.1, "harmonic_mean": 0.9}}}, "notes_on_the_results": {"notes_with_values_in_HSE06_unless_they_name_another_method": ["This Si_Al–v_Al(0) lies 0.07 eV above the lowest that was found at that charge, and so is metastable. The level between the two charges' lowest states is at 1.34 eV from the valence band's edge.", "In HSE06 the carrier moves to other atoms on the way to the conduction band, and the curves follow it. Its first orbital might give a lower barrier.", "In HSE06, DD-r²SCAN and HISS the carrier changes its orbital on the defect between the minima. The curves keep to one orbital, so barriers beyond that change are less sure."]}, "run_times": ["HSE06 relaxation and search for lower electronic states in our DFT code, 4 runs (189 atoms): 24 to 45 s each on one H100.", "HSE06 in our DFT code: both charges' relaxations, the points of both curves, and the searches for lower electronic states (189 atoms): 244 s on one H100.", "HSE06 relaxation of the perfect supercell, and band edges in the primitive cell, in our DFT code (190 atoms): 22 s on one H200.", "HSE06 electron–phonon couplings with the band edges in our DFT code (189 atoms): 145 s on one H100.", "DD-r²SCAN in our DFT code: both charges' relaxations, the points of both curves, and the searches for lower electronic states (189 atoms): 310 s on one H100.", "DD-r²SCAN relaxation of the perfect supercell, and band edges in the primitive cell, in our DFT code (190 atoms): 14 s on one H200.", "HISS in our DFT code: both charges' relaxations, the points of both curves, and the searches for lower electronic states (189 atoms): 261 s on one H100.", "HISS relaxation of the perfect supercell, and band edges in the primitive cell, in our DFT code (190 atoms): 28 s on one H200.", "r²SCAN in our DFT code: both charges' relaxations, the points of both curves, and the searches for lower electronic states (189 atoms): 1,036 s on 32 vCPUs (Intel Xeon 6975P-C).", "r²SCAN relaxation of the perfect supercell, and band edges in the primitive cell, in our DFT code (190 atoms): 12 s on 32 vCPUs (AMD EPYC)."]}